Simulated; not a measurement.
{"formula": "Ag5MnTe6", "space_group": "C2/m", "property": "orbital make-up of the electronic states", "method": {"name": "r²SCAN+rVV10, with Löwdin's projections of the states", "program": "our DFT code", "known_error": "In our tests on 61 crystals, our DFT code and VASP agreed within 0.05 eV on a centre and 1 point on a share nine times in ten, but another choice of orbitals often changes a share by 10 to 60% of itself, and typically moves a centre by 0.1 eV, or by 0.3 for an early metal's d and 0.7 for a metal's p."}, "notes": ["Our DFT code projects the states on free atoms' orbitals, made orthogonal by Löwdin's method, and our own script averages over energy, so counts and shares are approximate.", "A shell's centre is the mean energy of the middle 80% of its filled states, over all its element's atoms, and its marks are the means around their 10% and 90% points. Its count includes its share of the bonds, so a formally empty shell has one too.", "Energies are from the Fermi level, and states are counted down to −12 eV, or −17 for Te 5s and Te 5p. A shell may have gaps between its marks, so its centre is a mean and needn't be a level. Weight in a distant band can pull a mark far out, and the centre too.", "Densities of states are of both spins, and are converged to about 5%, except beside narrow peaks and in dips. Those at the Fermi level are averaged over about 0.1 eV, so beside a steep edge they take in its tail.", "The rest of the states lies in shells that aren't named, such as most elements' outer s, or in no orbital, as between the atoms. Most metals' empty p shells aren't projected on, so their neighbours' counts and shares take in part of that weight.", "These states are calculated without spin–orbit coupling, which would split Te 5p.", "The remaining notes are on the crystal's structure and ground state.", "r²SCAN+rVV10 can give a metal moments that are too large, or that the real one lacks, and can choose the wrong order."], "values": {"filled_shells": {"Ag 4d": {"electrons_per_atom": 9.8, "centre_eV": -4.52, "lower_mark_eV": -5.3, "upper_mark_eV": -3.1}, "Mn 3d": {"electrons_per_atom": 5.4, "centre_eV": -3.37, "lower_mark_eV": -4.6, "upper_mark_eV": -1.6}, "Te 5s": {"electrons_per_atom": 1.9, "centre_eV": -11.42, "lower_mark_eV": -12.1, "upper_mark_eV": -7.5}, "Te 5p": {"electrons_per_atom": 4.6, "centre_eV": -2.92, "lower_mark_eV": -5.5, "upper_mark_eV": -0.6}}, "states_at_the_fermi_level_per_eV_per_atom": 0.49, "mean_states_per_eV_per_atom_in_ranges_from_the_fermi_level": {"−1.5 to 0 eV": 0.57, "−0.3 to 0 eV": 0.48, "0 to 0.3 eV": 0.45, "0 to 1.5 eV": 0.3}, "shares_at_the_fermi_level_percent": {"Te 5p": 76, "Ag 4d": 13, "Mn 3d": 5, "Te 5s": 1, "the rest": 6}, "states_at_the_fermi_level_per_eV_per_atom_of_its_element": {"Ag 4d": 0.15, "Mn 3d": 0.28, "Te 5s": 0.011, "Te 5p": 0.74}}, "structure": {"cell": {"a": 7.077, "b": 12.287, "c": 7.13, "beta": 110.04}, "sites": [["Ag", "2a", 0, 0, 0], ["Ag", "4g", 0, 0.3366, 0], ["Ag", "4h", 0, 0.1694, 0.5], ["Mn", "2d", 0, 0.5, 0.5], ["Te", "4i", 0.2539, 0, 0.7285], ["Te", "8j", 0.2384, 0.3395, 0.7507]], "relaxed_in": "r²SCAN+rVV10", "starting_structure": "a calculated one from the Alexandria database"}, "ground_state": {"method": "r²SCAN+rVV10", "program": "our DFT code", "energy_above_hull_meV_per_atom": 42, "magnetic_order": "ferromagnetic"}, "notes_on_the_results": {"notes": ["Within 1.5 eV of the Fermi level the density of states, per eV and atom and averaged over about 0.1 eV, is highest (0.66) at −1.45 eV. Within 1.5 eV of the Fermi level it is lowest (0.063) at +1.25 eV."]}, "run_times": {"this_property": ["Our DFT code, r²SCAN+rVV10 single point with density of states (12 atoms, 6×6×6 k-mesh, 1,210-point k-mesh for the density of states, spin-polarised): 7.5 min on 16 vCPUs (Intel Xeon)."]}}